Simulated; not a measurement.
{"guest": "Ge", "face": "IrAl(110)", "about": "Ge in place of Al, from the face inwards. That bears on whether it gathers at the face of a growing film of IrAl, or is buried in it. The face was cut from the crystal with a = 3.01 Å, with Al and Ir outermost.", "method": "Plane-wave PAW DFT in VASP 6.6.1, with its usual datasets at 450 eV. rev-vdW-DF2 made the structures, from the proposals of the learned potential PET-MAD. RPBE, BEEF-vdW and r²SCAN+rVV10 are single points on those, with all lengths scaled to each one's own lattice. The face is an ideal one, in a small cell with no other defect, and energies are electronic unless they say otherwise. The slab is Al24Ir24, 10.8 Å thick with its lowest 16 atoms held, in a cell of 0.51 nm² by 24.1 Å. Its k-mesh is 3×3 for structures and 5×5 for energies, which are extrapolated from a Gaussian smearing of 0.2 eV, and have a dipole correction. The slab's runs have no spin, and each state was tested for a magnet from one start in rev-vdW-DF2. Against rev-vdW-DF2's, lengths are +0.8% in RPBE, +0.5% in BEEF-vdW, -0.5% in r²SCAN+rVV10. The guest is counted from solid Ge, and the atom that it replaces from solid Al, which needn't be in equilibrium with this compound.", "search": "One Al atom was replaced in each of 3 of its planes. At each site, PET-MAD relaxed 32 starts up to 1.5 Å off the site, and DFT the lowest one or two that stayed within 2.4 Å of it and left the other atoms on theirs. Any structure in which whole planes of the film had slid was set aside, even if lower, since these values are for the unfaulted film. The guest may be lower between the atoms, on top of the face, or where a neighbour has filled the site, none of which is sought here, and nor is any barrier.", "known_errors": ["Our check against measurements, mostly quoted ones, had only lone atoms in pure metals, with no halogen and only two on a lattice site. It added the interstitials' zero-point energies. For the deepest H's energy against the enthalpy of solution in the bulk, in 14 cases (H), rev-vdW-DF2 was off by a mean 0.11 eV (24% of their mean size), and by 21% in the changes between them, which met our mark. The first figure is 42% in RPBE, 52% in BEEF-vdW and 23% in r²SCAN+rVV10. For the face's state against the deepest, beside the enthalpy of segregation, in 15 cases (C, S, Si and H), rev-vdW-DF2 was off by a mean 0.29 eV (23% of their mean size), and by 56% in the changes between them, which missed our mark. The first figure is 25% in RPBE, 25% in BEEF-vdW and 30% in r²SCAN+rVV10. Those on a lattice site were off by 0.70 eV (50%) and 0.75 eV (79%), against measurements that we had marked beforehand as weak.", "In random samples, the differences between a case's states and tops moved by a mean 0.01 eV (1% of their mean size) and at most 0.10 eV, in 174 cases, with two more k-points each way in rev-vdW-DF2. Lone atoms' formation energies then moved by a mean 0.01 eV (1% of their mean size) and at most 0.14 eV, in 171 cases. The Bader charges' grid wasn't tested.", "Our DFT code, a second code with its own datasets, differed on the energies between states and tops by a mean 0.02 eV (1% of their mean size) and at most 0.14 eV, in 122 cases, and in r²SCAN+rVV10 by a mean 0.02 eV (1% of their mean size) and at most 0.15 eV, in 122 cases. It didn't repeat the formation energies.", "On lattice sites, a larger slab moved those differences in rev-vdW-DF2 by a mean 0.11 eV (13% of their mean size) and at most 0.53 eV, in 18 cases, and the formation energies by a mean 0.09 eV (5% of their mean size) and at most 0.59 eV, in 20 cases.", "Between the atoms, a larger slab moved those differences in rev-vdW-DF2 by a mean 0.08 eV (4% of their mean size) and at most 0.37 eV, in 9 cases, and the formation energies by a mean 0.05 eV (4% of their mean size) and at most 0.20 eV, in 9 cases.", "With three times the starts, on the same potential, 1 of 119 states and 1 of 15 tops were new or over 0.05 eV lower."], "sites": [{"site_under_the_outermost_atoms_Å": 0.0, "the_guest_lies": "in the site", "formation_energy_eV": {"rev-vdW-DF2": 0.62, "RPBE": 0.59, "BEEF-vdW": 0.59, "r²SCAN+rVV10": 0.67, "range": "0.08 eV, 13% of their mean size", "signs": "agree"}, "energy_over_that_at_4.4_Å_eV": {"rev-vdW-DF2": -1.49, "RPBE": -1.51, "BEEF-vdW": -1.56, "r²SCAN+rVV10": -1.57, "range": "0.08 eV, 5% of their mean size", "signs": "agree"}, "in_rev-vdW-DF2": {"move_off_the_site_Å": 0.26, "height_over_the_clean_face's_outermost_atoms_Å": 0.26, "nearest_neighbours_Å": {"Ir": [2.6, 2.6, 2.61, 2.61, 3.01, 3.01], "Al": [3.08, 3.08]}, "bader_charge_e": 0.38, "largest_move_of_a_film_atom_Å": 0.07, "it_and_its_neighbours_Å": "Ge 0.00 0.00 0.26; Ir -0.01 -2.55 -0.25; Ir -2.40 -0.86 -0.25; Ir 0.01 2.55 -0.25; Ir 2.40 0.86 -0.25; Ir -1.23 0.87 -2.35; Ir 1.23 -0.87 -2.35; Al -2.50 1.77 -0.04; Al 2.50 -1.77 -0.04"}}, {"site_under_the_outermost_atoms_Å": 2.2, "the_guest_lies": "in the site", "formation_energy_eV": {"rev-vdW-DF2": 1.71, "RPBE": 1.73, "BEEF-vdW": 1.77, "r²SCAN+rVV10": 1.83, "range": "0.12 eV, 7% of their mean size", "signs": "agree"}, "energy_over_that_at_4.4_Å_eV": {"rev-vdW-DF2": -0.39, "RPBE": -0.36, "BEEF-vdW": -0.37, "r²SCAN+rVV10": -0.42, "range": "0.06 eV, 16% of their mean size", "signs": "agree"}, "in_rev-vdW-DF2": {"move_off_the_site_Å": 0.04, "height_over_the_clean_face's_outermost_atoms_Å": -2.2, "nearest_neighbours_Å": {"Ir": [2.47, 2.47, 2.59, 2.59, 2.59, 2.59, 2.67, 2.67]}, "bader_charge_e": 0.67, "largest_move_of_a_film_atom_Å": 0.1, "it_and_its_neighbours_Å": "Ge 0.00 0.00 -2.20; Ir -1.23 0.87 -0.25; Ir 1.23 -0.87 -0.25; Ir -2.44 -0.86 -2.34; Ir 0.00 -2.59 -2.34; Ir 0.00 2.59 -2.34; Ir 2.44 0.86 -2.34; Ir 1.22 -0.86 -4.42; Ir -1.22 0.86 -4.42"}}, {"site_under_the_outermost_atoms_Å": 4.4, "the_guest_lies": "in the site", "formation_energy_eV": {"rev-vdW-DF2": 2.1, "RPBE": 2.1, "BEEF-vdW": 2.14, "r²SCAN+rVV10": 2.24, "range": "0.14 eV, 7% of their mean size", "signs": "agree"}, "in_rev-vdW-DF2": {"move_off_the_site_Å": 0.02, "height_over_the_clean_face's_outermost_atoms_Å": -4.37, "nearest_neighbours_Å": {"Ir": [2.52, 2.52, 2.59, 2.59, 2.59, 2.59, 2.61, 2.61], "Al": [3.04, 3.04, 3.06, 3.06, 3.07, 3.07]}, "bader_charge_e": 0.67, "largest_move_of_a_film_atom_Å": 0.06, "it_and_its_neighbours_Å": "Ge 0.00 0.00 -4.37; Ir -1.22 0.86 -2.35; Ir 1.22 -0.86 -2.35; Ir 0.00 -2.59 -4.42; Ir 2.45 0.87 -4.42; Ir -2.45 -0.87 -4.42; Ir 0.00 2.59 -4.42; Ir 1.22 -0.86 -6.51; Ir -1.22 0.86 -6.51; Al 2.48 -1.76 -4.38; Al -2.48 1.76 -4.38; Al -1.24 -1.76 -2.19; Al 1.24 1.76 -2.19; Al 1.24 1.75 -6.57; Al -1.24 -1.75 -6.57"}}], "run_times": ["rev-vdW-DF2 single points on a crystal at several volumes in VASP, 3 runs (1 to 2 atoms): 364 to 756 s each on 16 vCPUs (AMD EPYC).", "RPBE single points on a crystal at several volumes in VASP, 3 runs (1 to 2 atoms): 19 to 40 s each on 16 vCPUs (AMD EPYC).", "BEEF-vdW single points on a crystal at several volumes in VASP, 3 runs (1 to 2 atoms): 347 to 438 s each on 16 vCPUs (AMD EPYC).", "r²SCAN+rVV10 single points on a crystal at several volumes in VASP, 3 runs (1 to 2 atoms): 100 to 207 s each on 16 vCPUs (AMD EPYC).", "a search with the learned potential PET-MAD, 4 runs (48 atoms): 29 to 58 s each on 16 vCPUs (AMD EPYC, Intel Xeon).", "rev-vdW-DF2 relaxation of a slab in VASP, with the learned potential PET-MAD choosing the steps, 5 runs (48 atoms): 358 to 588 s each on 16 vCPUs (AMD EPYC, Intel Xeon).", "rev-vdW-DF2 single point on a slab in VASP, with Bader's charges by critic2, 4 runs (48 atoms): 263 to 364 s each on 16 vCPUs (AMD EPYC).", "RPBE, BEEF-vdW and r²SCAN+rVV10 single points on a slab in VASP, 4 runs (48 atoms): 1,578 to 2,256 s each on 16 vCPUs (AMD EPYC).", "rev-vdW-DF2 test for spin in VASP, 4 runs (48 atoms): 668 to 831 s each on 16 vCPUs (AMD EPYC, Intel Xeon)."]}